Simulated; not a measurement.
{"material": "amorphous SiO₂/largely crystalline HfO₂ with an oxide layer of 50% Ca and 50% La, at 3.6×10¹⁴ cations/cm²", "family": "thinner and thicker dipole layers between amorphous silica and largely crystalline hafnia", "design": {"dopant": "Ca", "codopant": "La", "share": 50, "cations": 4}, "added_cations_1e14_per_cm2": {"Ca": 1.81, "La": 1.81}, "method": "Learned potentials made this structure. NEP89 quenched the two films, and PET-MAD relaxed them, and then, with every mass set to 25 u, melted the middle of the stack at 5000 K, held it at 3200 K for 4.5 ps, cooled it to 1400 K in 9 ps and then to 100 K, and relaxed it. r²SCAN at 500 eV (PAW, Γ point, dipole correction) then relaxed it for up to 12 steps, towards 0.12 eV/Å. Atoms tagged 0 stayed where the potentials put them, and those tagged 2 moved as one body. The undoped stacks' and crystalline oxides' values were calculated beforehand in the DFT code, with the same PAW files. A threshold shift is the vacuum step of a blank, which is the same stack with a layer of HfO₂, less this stack's. The blank's layer has as many cations as this one. What HSE06 adds to the blank is taken from a blank with eight. No cell was tested for whether bonds still join the silica to the hafnia.", "check_against_measurements": "At this dose the method failed its check. With La, Al and Y, mean shifts from the blank were 0.165 V off, where predicting no shift gives 0.166, though the three came out in the measured order. From the stack with no layer, which wasn't the check's zero, they were 0.05 V off. The measured values were interpolated or scaled from other doses, and the other elements and quantities are unchecked at this one. No measured shift was compared for Ca. Measured with La alone, in other stacks: −55 mV for each 10¹⁴/cm² (Suarez-Segovia et al., IEEE Electron Device Letters), and −0.35 V from a cap of unknown dose (Sato et al., VLSI Symposium 2008).", "limits": "There is no silicon channel, gate metal or fixed charge, and the layer was put at the interface by hand. The potentials have no explicit long-range electrostatics. PET-MAD's energies favour large dipoles more than r²SCAN's do, so it probably exaggerates differences between layers. The slab's free faces can set its gap. The melt's height is fixed by an assumed volume for each oxide, which the added thickness mostly repeats.", "note": "This is one small glass. Its step scatters from glass to glass by 0.6 to 1.2 V, depending on the layer, so only the mean of many is a prediction. A state's shares are as the DFT code divides it among the atoms, and another division would give other shares.", "zero_of_the_shifts": "The blank only adds HfO₂ to HfO₂, which should shift nothing, yet its vacuum step lies 0.21 ± 0.05 V from that of the stack with no layer, for an unknown cause. So the zero of these shifts is unsure by about that much, and those from the blank were mostly more negative than the measured ones.", "threshold_shift_of_all_cells_V": {"mean": -0.35, "standard_error": 0.078, "cells": 127, "mean_from_the_stack_with_no_layer": -0.136}, "r2SCAN": {"vacuum_step_hafnia_less_silica_eV": -1.077, "slab_gap_eV": 3.699, "highest_filled_state_shares": {"O": 0.94, "Si": 0.04, "Hf": 0.0, "Ca": 0.02, "La": 0.0}, "lowest_empty_state_shares": {"O": 0.49, "Si": 0.08, "Hf": 0.39, "Ca": 0.01, "La": 0.02}, "threshold_shift_V": -0.171, "largest_force_left_eV_per_angstrom": 0.145, "dopants": {"Ca": {"effective_coordination_number": 4.72, "oxygen_bond_angstrom": 2.299, "share_of_its_oxygens_on_Si": 0.7, "share_of_its_oxygens_on_Hf": 0.3}, "La": {"effective_coordination_number": 5.46, "oxygen_bond_angstrom": 2.45, "share_of_its_oxygens_on_Si": 0.67, "share_of_its_oxygens_on_Hf": 0.58}}, "Si_O_Si_bridges": 42, "oxygens_on_one_Si": 12, "O_O_bonds": 0}, "structure_from_the_learned_potentials": {"cell_angstrom": [10.5, 10.5, 28.0], "elements": "O O O O O O O O O O Si O O Si O Si O Si Si Si O O Si O Si Si O O O O O O O O O Si Si Si Si O O O O Si Si Si Si O O O O O O Si O Si Si Si O Si Si O O O Si O O O O O O O Hf O O Hf O O O Hf Hf O Hf O Hf Hf Hf Hf O Hf O O Hf O O O Hf Hf Hf O O O O O O O O O O O O Hf Hf O Hf Hf O O O Hf O O Hf O O O O O Hf O O O O O O Hf O O Hf O O O O Hf O Ca O Ca O La O O La", "tags": "000000101001100110010111001110000001011111110011010100101011101010111111111211222211112211212122112222211112221211221211111121212122122122112222111111111", "positions_angstrom": [[5.554, 1.892, 6.376], [6.562, 4.452, 5.868], [10.26, 9.547, 7.814], [0.335, 1.472, 8.932], [4.855, 10.169, 7.741], [3.696, 0.195, 5.4], [9.137, 0.902, 12.22], [0.95, 10.071, 5.487], [4.261, 6.834, 11.269], [6.982, 8.707, 7.842], [5.445, 3.518, 6.671], [0.67, 8.0, 12.78], [4.083, 7.351, 13.797], [2.313, 3.588, 6.304], [0.058, 5.784, 8.079], [4.588, 6.324, 9.71], [9.427, 6.328, 13.335], [0.138, 5.9, 6.465], [1.889, 1.726, 8.536], [3.941, 8.626, 14.841], [4.656, 7.613, 8.646], [3.774, 4.927, 9.457], [1.058, 9.151, 13.896], [7.78, 3.888, 10.102], [2.177, 0.62, 5.86], [10.296, 10.442, 9.142], [5.04, 3.209, 11.125], [1.32, 1.809, 11.614], [6.12, 5.946, 13.112], [8.821, 9.131, 5.783], [3.919, 3.954, 6.213], [5.776, 3.847, 8.26], [0.394, 7.495, 6.115], [2.238, 0.575, 7.469], [6.264, 9.827, 5.6], [5.314, 9.969, 11.506], [7.304, 8.705, 6.228], [3.676, 3.529, 10.366], [0.405, 5.827, 9.705], [9.788, 6.659, 10.707], [8.87, 10.286, 9.921], [5.673, 8.655, 12.401], [8.671, 8.723, 12.026], [1.018, 3.432, 11.487], [7.601, 5.665, 6.311], [6.919, 4.729, 9.064], [8.321, 10.261, 11.499], [2.245, 8.58, 14.97], [7.612, 5.646, 7.933], [6.123, 5.846, 9.977], [9.173, 5.46, 5.864], [1.681, 10.328, 12.989], [2.057, 3.175, 7.852], [10.387, 9.056, 6.271], [1.145, 10.073, 10.265], [5.102, 0.3, 6.257], [9.668, 7.409, 12.154], [5.566, 8.991, 8.606], [0.372, 4.218, 10.217], [2.03, 0.318, 11.451], [5.202, 7.138, 12.583], [7.103, 7.134, 5.774], [10.43, 9.716, 14.874], [1.957, 2.213, 5.438], [4.361, 8.229, 17.72], [1.336, 4.87, 5.954], [5.777, 9.535, 10.049], [7.441, 10.173, 15.018], [0.127, 3.756, 12.788], [1.751, 6.542, 10.112], [3.018, 2.095, 9.719], [6.703, 0.332, 11.87], [7.944, 3.019, 16.396], [4.512, 9.805, 18.082], [8.12, 6.098, 18.795], [1.178, 7.268, 21.067], [4.601, 1.76, 19.006], [6.766, 4.566, 16.859], [8.178, 5.903, 22.543], [9.928, 4.603, 22.172], [4.681, 2.019, 21.07], [4.681, 5.9, 22.54], [10.018, 5.771, 18.304], [7.497, 2.517, 18.674], [3.016, 3.553, 15.324], [8.772, 9.975, 16.431], [6.426, 9.852, 22.169], [6.431, 4.607, 22.17], [9.477, 1.455, 16.528], [6.304, 0.818, 18.45], [6.427, 8.38, 20.778], [4.508, 2.609, 14.438], [1.178, 2.018, 21.072], [9.45, 3.909, 17.666], [1.177, 8.708, 22.593], [8.176, 0.65, 22.547], [5.924, 1.047, 14.728], [0.628, 2.78, 17.429], [9.926, 9.854, 22.17], [2.929, 3.129, 20.786], [9.929, 3.13, 20.784], [8.175, 8.709, 22.59], [4.682, 3.46, 22.597], [7.375, 2.35, 14.245], [0.981, 7.121, 18.872], [4.87, 7.199, 18.848], [0.944, 3.211, 15.434], [4.675, 0.65, 22.542], [9.928, 8.379, 20.78], [2.928, 8.381, 20.78], [6.258, 1.638, 16.572], [8.178, 7.268, 21.065], [2.894, 0.784, 18.396], [0.263, 6.174, 16.326], [4.677, 7.268, 21.066], [2.93, 4.603, 22.172], [1.189, 1.725, 18.994], [1.179, 5.899, 22.541], [9.012, 3.997, 15.022], [6.702, 4.55, 18.883], [3.785, 4.949, 16.475], [2.668, 2.165, 16.906], [1.056, 8.157, 17.063], [1.747, 9.893, 17.559], [8.179, 3.46, 22.597], [4.765, 4.512, 18.937], [9.926, 5.851, 20.585], [2.968, 7.407, 17.417], [8.178, 2.017, 21.072], [2.108, 5.068, 14.182], [1.178, 3.457, 22.6], [2.921, 0.602, 20.586], [4.887, 8.077, 16.114], [2.928, 5.852, 20.586], [9.924, 0.601, 20.587], [3.178, 5.512, 18.396], [4.678, 8.708, 22.593], [6.426, 0.602, 20.586], [0.087, 5.12, 14.579], [7.566, 9.941, 17.961], [1.175, 0.649, 22.544], [6.43, 5.852, 20.582], [6.431, 3.13, 20.783], [2.927, 9.855, 22.171], [1.408, 4.489, 18.284], [5.608, 5.852, 15.471], [9.621, 8.36, 17.2], [2.286, 6.27, 12.22], [4.45, 10.073, 14.462], [6.933, 3.766, 12.161], [2.569, 3.996, 11.529], [3.73, 10.496, 11.467], [9.976, 1.75, 14.02]]}, "structure_after_r2SCAN": {"cell_angstrom": [10.5, 10.5, 28.0], "elements": "O O O O O O O O O O Si O O Si O Si O Si Si Si O O Si O Si Si O O O O O O O O O Si Si Si Si O O O O Si Si Si Si O O O O O O Si O Si Si Si O Si Si O O O Si O O O O O O O Hf O O Hf O O O Hf Hf O Hf O Hf Hf Hf Hf O Hf O O Hf O O O Hf Hf Hf O O O O O O O O O O O O Hf Hf O Hf Hf O O O Hf O O Hf O O O O O Hf O O O O O O Hf O O Hf O O O O Hf O Ca O Ca O La O O La", "tags": "000000101001100110010111001110000001011111110011010100101011101010111111111211222211112211212122112222211112221211221211111121212122122122112222111111111", "positions_angstrom": [[5.554, 1.892, 6.376], [6.562, 4.452, 5.868], [10.26, 9.547, 7.814], [0.335, 1.472, 8.932], [4.855, 10.169, 7.741], [3.696, 0.195, 5.4], [9.201, 0.297, 12.391], [0.95, 10.071, 5.487], [4.15, 7.005, 11.218], [6.982, 8.707, 7.842], [5.445, 3.518, 6.671], [0.034, 7.94, 12.726], [3.586, 7.589, 13.647], [2.313, 3.588, 6.304], [0.058, 5.784, 8.079], [4.55, 6.36, 9.734], [8.736, 6.154, 12.89], [0.138, 5.9, 6.465], [1.889, 1.726, 8.536], [3.282, 8.805, 14.728], [4.656, 7.613, 8.646], [3.678, 4.988, 9.551], [0.47, 9.185, 13.719], [7.728, 3.933, 10.165], [2.177, 0.62, 5.86], [10.296, 10.442, 9.142], [4.861, 3.383, 11.32], [1.171, 1.769, 11.578], [5.714, 6.232, 13.269], [8.821, 9.131, 5.783], [3.919, 3.954, 6.213], [5.776, 3.847, 8.26], [0.394, 7.495, 6.115], [2.238, 0.575, 7.469], [6.264, 9.827, 5.6], [5.207, 10.108, 11.452], [7.304, 8.705, 6.228], [3.522, 3.597, 10.488], [0.267, 5.792, 9.683], [9.532, 6.627, 10.452], [8.834, 10.382, 9.863], [5.406, 8.928, 12.556], [8.13, 8.533, 11.629], [0.768, 3.372, 11.481], [7.601, 5.665, 6.311], [6.919, 4.729, 9.064], [8.165, 10.162, 11.366], [1.63, 8.598, 14.837], [7.612, 5.646, 7.933], [6.078, 5.837, 10.002], [9.173, 5.46, 5.864], [1.453, 10.114, 12.845], [2.057, 3.175, 7.852], [10.387, 9.056, 6.271], [1.105, 10.029, 10.201], [5.102, 0.3, 6.257], [9.192, 7.321, 11.869], [5.566, 8.991, 8.606], [0.218, 4.197, 10.185], [1.89, 0.306, 11.432], [4.889, 7.418, 12.611], [7.103, 7.134, 5.774], [9.926, 9.683, 14.85], [1.957, 2.213, 5.438], [3.481, 8.499, 17.584], [1.336, 4.87, 5.954], [5.653, 9.434, 10.09], [6.75, 10.4, 15.04], [-0.336, 3.567, 12.66], [1.554, 6.56, 10.16], [2.968, 2.156, 9.752], [6.657, 0.415, 11.668], [7.138, 3.304, 16.23], [3.574, 10.086, 17.885], [7.133, 6.404, 18.61], [0.201, 7.571, 20.895], [3.651, 2.028, 18.828], [5.877, 4.757, 16.71], [7.2, 6.206, 22.371], [8.951, 4.906, 22.0], [3.703, 2.322, 20.898], [3.703, 6.203, 22.367], [9.027, 6.249, 18.018], [6.6, 2.783, 18.575], [2.201, 3.732, 15.258], [7.916, 10.17, 16.542], [5.449, 10.155, 21.997], [5.453, 4.91, 21.998], [8.626, 1.694, 16.463], [5.363, 1.128, 18.304], [5.449, 8.682, 20.605], [3.729, 2.788, 14.465], [0.2, 2.32, 20.9], [8.54, 4.286, 17.416], [0.199, 9.011, 22.42], [7.199, 0.953, 22.375], [5.149, 1.296, 14.616], [-0.279, 3.119, 17.313], [8.949, 10.157, 21.998], [1.952, 3.432, 20.614], [8.951, 3.432, 20.612], [7.198, 9.012, 22.417], [3.704, 3.762, 22.425], [6.669, 2.447, 14.036], [0.092, 7.38, 18.665], [3.932, 7.487, 18.735], [0.092, 3.435, 15.309], [3.697, 0.953, 22.37], [8.951, 8.682, 20.608], [1.951, 8.683, 20.608], [5.489, 1.905, 16.432], [7.2, 7.57, 20.893], [1.922, 1.021, 18.259], [-0.542, 6.426, 15.994], [3.7, 7.571, 20.894], [1.952, 4.906, 22.0], [0.237, 2.009, 18.839], [0.201, 6.202, 22.368], [8.182, 4.194, 14.725], [5.744, 4.82, 18.742], [2.86, 5.207, 16.359], [1.748, 2.392, 16.793], [0.219, 8.44, 16.702], [0.74, 10.162, 17.396], [7.202, 3.763, 22.425], [3.817, 4.824, 18.765], [8.948, 6.154, 20.413], [2.068, 7.734, 17.267], [7.201, 2.32, 20.9], [1.4, 5.203, 14.012], [0.2, 3.76, 22.428], [1.943, 0.904, 20.414], [4.127, 8.246, 16.054], [1.951, 6.155, 20.414], [8.946, 0.904, 20.415], [2.199, 5.84, 18.254], [3.7, 9.011, 22.421], [5.448, 0.905, 20.414], [-0.608, 5.236, 14.374], [6.645, 10.181, 17.968], [0.198, 0.952, 22.372], [5.452, 6.154, 20.41], [5.453, 3.433, 20.611], [1.949, 10.158, 21.998], [0.481, 4.804, 18.106], [4.737, 6.052, 15.402], [8.726, 8.396, 17.1], [2.059, 6.358, 12.194], [3.772, 10.274, 14.451], [6.804, 4.269, 12.222], [2.31, 4.012, 11.583], [3.619, 10.62, 11.457], [9.126, 1.805, 13.991]]}, "run_times": ["melt and quench of 2 cells with the learned potential PET-MAD, 64 runs (153 atoms): 2,078 to 5,791 s each on 4 vCPUs (AMD EPYC, Intel Xeon).", "r²SCAN relaxation, 127 runs (153 atoms): 92 to 796 s each on 16 vCPUs (AMD EPYC, Intel Xeon).", "HSE06 single point, 4 runs (153 atoms): 467 to 1,190 s each on 16 vCPUs (AMD EPYC, Intel Xeon)."]}